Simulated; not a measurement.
{"formula": "LuH2", "space_group": "Fm-3m", "property": "sound speeds, the Debye temperature, and rough estimates of the thermal conductivity", "method": {"name": "Christoffel's equation for sound, starting from the crystal as relaxed in AM05", "program": "VASP 6.6.1", "run_in": "AM05", "by_quantity": ["Debye temperature, longitudinal speed of sound, transverse speed of sound: AM05, from the elastic constants"], "in_general": "The elastic constants, from strained cells in the ground state's own method, give the speeds and the Debye temperature. Cahill's model gives the conductivity of a glass, and Slack's formula a rough one for the crystal, with no scattering calculated and the anharmonicity guessed from Poisson's ratio. In our test on 51 measured crystals, with r²SCAN's elastic constants, Slack's was typically off by a factor of 2.6, either way. The ground state's own program gives the stresses. Our own scripts fit the elastic constants to them, and apply the published formulas."}, "structure": {"cell": {"a": 4.971}, "sites": [["Lu", "4a", 0, 0, 0], ["H", "8c", 0.25, 0.25, 0.25]], "relaxed_in": "AM05", "starting_structure": "a measured one from the Crystallography Open Database"}, "values": {"longitudinal_sound_speed_of_a_polycrystal_in_km/s": 4.29, "shear_sound_speed_of_a_polycrystal_in_km/s": 2.51, "Debye_mean_of_the_sound_speeds_in_km/s": 2.76, "highest_sound_speed_in_any_direction_in_km/s": 4.59, "lowest_sound_speed_in_any_direction_in_km/s": 2.04, "acoustic_impedance_of_a_polycrystal_in_MRayl": 41.1, "Debye_temperature_from_the_elastic_constants_in_K": 378, "least_lattice_thermal_conductivity_at_300_K_by_Cahill's_model_in_W/(m_K)": 1.0, "lattice_thermal_conductivity_at_300_K_by_Slack's_formula_in_W/(m_K)": null}, "notes_on_the_results": {"notes": ["Sound, from the elastic constants by VASP's AM05: in a polycrystal 4.29 km/s lengthwise and 2.51 in shear, from a bulk modulus of 96.1 GPa, a shear modulus of 60.2 GPa and a density of 9.57 g/cm³. Its acoustic impedance is 41.1 MRayl.", "The three waves' speeds in km/s are 3.95, 2.88 and 2.88 along a. Over all directions they range from 2.04 to 4.59.", "Debye temperature: 378 K, from a mean speed of 2.76 km/s, which is over the single crystal's directions and weights the slowest waves most.", "Cahill's model gives 1.00 W/(m K) at 300 K for the conductivity that its lattice would have as a glass, which is roughly the least that it could have.", "In AM05 it is a metal, whose electrons carry and scatter heat, so Slack's estimate is left out."]}, "run_times": {"this_calculation": ["The learned potential PET-OMat, finite-difference Hessian to precondition DFT's relaxation, 2 runs (3 atoms): 6 to 7 s each on 4 vCPUs (Intel Xeon).", "VASP, AM05 relaxation in a fixed cell for the elastic constants, 2 runs (3 atoms, 21×21×21 k-mesh, 3 steps): 2.0 to 2.8 min each on 16 vCPUs (AMD EPYC).", "Together these used 78 vCPU-minutes."]}}